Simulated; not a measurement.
{"series": "Wet etching by water, with 4 further water molecules: Si–OSiH₃, with OH or CH₃ on the centre", "what_changes": "the number of CH₃ groups on the centre", "about": "These values are gathered from the members' own records, and the series may have further members that aren't given here. A pair of members is compared in the methods that have both. The methods disagree on it if two put it in opposite orders, each by more than any stated margin, and it's otherwise too close to tell if one is within that margin. Signs are counted likewise. A percentage is null where the mean size is within the margin. Agreement between methods doesn't show that they're right.", "quantities": [{"quantity": "the free-energy barrier at 25 °C, in kJ/mol, as the largest rise from the separate reactants, their complex or an intermediate", "methods_and_checks": ["Each cluster is a free molecule, whose name gives the bond that breaks after a dash, or as atoms 1 and 2 of its SMILES, and one step's rate isn't a film's etch rate. The functionals' values are def2-TZVPD single points by PySCF 2.15.1, in SMD water unless another continuum is named, on B3LYP-D4's structures, which a learned potential proposed, and with B3LYP-D4's vibrations. Any CCSD(T) is Psi4 1.11's DLPNO, with MP2's correction to the basis limit and ωB97M-V's solvation. The separate reactants are the cluster alone, and the etchant with its waters, each at 1 mol/L but for water, which is pure. Every method's barrier is along the path whose top is the lowest found by ωB97M-V, though it may start from a minimum beside that path, and every method's highest free energy is on that same path, which needn't be the lowest by the other methods. These calculations missed their check against measurements. ωB97M-V's barriers are 13 kJ/mol (17%) off on average for molecules in water, and order 49 of 53 clearly different pairs rightly, but its differences are about as far off as the measured ones are large. Against films' etch rates it's 27 kJ/mol (30%) off for Si, Ge and their compounds, and 44 (54%) too low for metals' oxides. It orders only 24 of 35 clear pairs of films rightly, and wrongly makes nitride faster than silica in dilute HF, and Ge slower than Si in H₂O₂."], "members": [{"member": "Si(OH)₃–OSiH₃", "note": "Associative.", "ωB97M-V": 85.3, "PBE0-D3(BJ)": 80.2, "r²SCAN-D4": 69.5, "LC-ωPBE-D3(BJ)": 83.2, "ωB97M-V in C-PCM": 99.0}, {"member": "Si(CH₃)(OH)₂–OSiH₃", "note": "Associative.", "ωB97M-V": 101.4, "PBE0-D3(BJ)": 99.0, "r²SCAN-D4": 87.6, "LC-ωPBE-D3(BJ)": 101.3, "ωB97M-V in C-PCM": 107.2}], "agreement": {"margin": 4.0, "all methods": {"on_each_member's_sign": {"agree": 2, "disagree": 0}, "on_each_pair's_order": {"agree": 1, "disagree": 0}}, "PBE0-D3(BJ) against ωB97M-V": {"on_each_member's_sign": {"agree": 2, "disagree": 0}, "on_each_pair's_order": {"agree": 1, "disagree": 0}, "mean_difference": -3.75, "mean_absolute_difference_as_percent_of_the_mean_size": 4.0, "mean_absolute_difference_in_changes_between_members_as_percent_of_their_mean_size": 16.8}, "r²SCAN-D4 against ωB97M-V": {"on_each_member's_sign": {"agree": 2, "disagree": 0}, "on_each_pair's_order": {"agree": 1, "disagree": 0}, "mean_difference": -14.8, "mean_absolute_difference_as_percent_of_the_mean_size": 15.9, "mean_absolute_difference_in_changes_between_members_as_percent_of_their_mean_size": 12.4}, "LC-ωPBE-D3(BJ) against ωB97M-V": {"on_each_member's_sign": {"agree": 2, "disagree": 0}, "on_each_pair's_order": {"agree": 1, "disagree": 0}, "mean_difference": -1.1, "mean_absolute_difference_as_percent_of_the_mean_size": 1.2, "mean_absolute_difference_in_changes_between_members_as_percent_of_their_mean_size": 12.4}, "ωB97M-V in C-PCM against ωB97M-V": {"on_each_member's_sign": {"agree": 2, "disagree": 0}, "on_each_pair's_order": {"agree": 1, "disagree": 0}, "mean_difference": 9.75, "mean_absolute_difference_as_percent_of_the_mean_size": 10.4, "mean_absolute_difference_in_changes_between_members_as_percent_of_their_mean_size": 49.1}}}, {"quantity": "the path's highest free energy above the separate reactants at 25 °C, in kJ/mol", "methods_and_checks": ["Each cluster is a free molecule, whose name gives the bond that breaks after a dash, or as atoms 1 and 2 of its SMILES, and one step's rate isn't a film's etch rate. The functionals' values are def2-TZVPD single points by PySCF 2.15.1, in SMD water unless another continuum is named, on B3LYP-D4's structures, which a learned potential proposed, and with B3LYP-D4's vibrations. Any CCSD(T) is Psi4 1.11's DLPNO, with MP2's correction to the basis limit and ωB97M-V's solvation. The separate reactants are the cluster alone, and the etchant with its waters, each at 1 mol/L but for water, which is pure. Every method's barrier is along the path whose top is the lowest found by ωB97M-V, though it may start from a minimum beside that path, and every method's highest free energy is on that same path, which needn't be the lowest by the other methods. These calculations missed their check against measurements. ωB97M-V's barriers are 13 kJ/mol (17%) off on average for molecules in water, and order 49 of 53 clearly different pairs rightly, but its differences are about as far off as the measured ones are large. Against films' etch rates it's 27 kJ/mol (30%) off for Si, Ge and their compounds, and 44 (54%) too low for metals' oxides. It orders only 24 of 35 clear pairs of films rightly, and wrongly makes nitride faster than silica in dilute HF, and Ge slower than Si in H₂O₂."], "members": [{"member": "Si(OH)₃–OSiH₃", "ωB97M-V": 85.3, "PBE0-D3(BJ)": 80.2, "r²SCAN-D4": 69.5, "LC-ωPBE-D3(BJ)": 83.2, "ωB97M-V in C-PCM": 99.0}, {"member": "Si(CH₃)(OH)₂–OSiH₃", "ωB97M-V": 101.4, "PBE0-D3(BJ)": 99.0, "r²SCAN-D4": 87.6, "LC-ωPBE-D3(BJ)": 101.3, "ωB97M-V in C-PCM": 107.2}], "agreement": {"margin": 4.0, "all methods": {"on_each_member's_sign": {"agree": 2, "disagree": 0}, "on_each_pair's_order": {"agree": 1, "disagree": 0}}, "PBE0-D3(BJ) against ωB97M-V": {"on_each_member's_sign": {"agree": 2, "disagree": 0}, "on_each_pair's_order": {"agree": 1, "disagree": 0}, "mean_difference": -3.75, "mean_absolute_difference_as_percent_of_the_mean_size": 4.0, "mean_absolute_difference_in_changes_between_members_as_percent_of_their_mean_size": 16.8}, "r²SCAN-D4 against ωB97M-V": {"on_each_member's_sign": {"agree": 2, "disagree": 0}, "on_each_pair's_order": {"agree": 1, "disagree": 0}, "mean_difference": -14.8, "mean_absolute_difference_as_percent_of_the_mean_size": 15.9, "mean_absolute_difference_in_changes_between_members_as_percent_of_their_mean_size": 12.4}, "LC-ωPBE-D3(BJ) against ωB97M-V": {"on_each_member's_sign": {"agree": 2, "disagree": 0}, "on_each_pair's_order": {"agree": 1, "disagree": 0}, "mean_difference": -1.1, "mean_absolute_difference_as_percent_of_the_mean_size": 1.2, "mean_absolute_difference_in_changes_between_members_as_percent_of_their_mean_size": 12.4}, "ωB97M-V in C-PCM against ωB97M-V": {"on_each_member's_sign": {"agree": 2, "disagree": 0}, "on_each_pair's_order": {"agree": 1, "disagree": 0}, "mean_difference": 9.75, "mean_absolute_difference_as_percent_of_the_mean_size": 10.4, "mean_absolute_difference_in_changes_between_members_as_percent_of_their_mean_size": 49.1}}}, {"quantity": "the free energy of the whole reaction with the neutral reagent, between separate molecules with no explicit water at 25 °C, in kJ/mol", "methods_and_checks": ["Each cluster is a free molecule, whose name gives the bond that breaks after a dash, or as atoms 1 and 2 of its SMILES, and one step's rate isn't a film's etch rate. The functionals' values are def2-TZVPD single points by PySCF 2.15.1, in SMD water unless another continuum is named, on B3LYP-D4's structures, which a learned potential proposed, and with B3LYP-D4's vibrations. Any CCSD(T) is Psi4 1.11's DLPNO, with MP2's correction to the basis limit and ωB97M-V's solvation. The separate reactants are the cluster alone, and the etchant with its waters, each at 1 mol/L but for water, which is pure.", "Against eight measured equilibria, ωB97M-V's net reactions are 28 kJ/mol (109%) too favourable for the four in which HF replaces a borate's OH, and 6 (47%) off on average for the rest."], "members": [{"member": "Si(OH)₃–OSiH₃", "ωB97M-V": 4.7, "PBE0-D3(BJ)": 5.0, "r²SCAN-D4": 3.9, "LC-ωPBE-D3(BJ)": 6.6, "CCSD(T)": 7.1, "ωB97M-V in C-PCM": 5.4}, {"member": "Si(CH₃)(OH)₂–OSiH₃", "ωB97M-V": 4.8, "PBE0-D3(BJ)": 5.0, "r²SCAN-D4": 4.0, "LC-ωPBE-D3(BJ)": 6.6, "CCSD(T)": 6.9, "ωB97M-V in C-PCM": 5.6}], "agreement": {"margin": 4.0, "all methods": {"on_each_member's_sign": {"agree": 0, "disagree": 0, "too_close_to_tell": 2}, "on_each_pair's_order": {"agree": 0, "disagree": 0, "too_close_to_tell": 1}}, "PBE0-D3(BJ) against ωB97M-V": {"on_each_member's_sign": {"agree": 2, "disagree": 0}, "on_each_pair's_order": {"agree": 0, "disagree": 0, "too_close_to_tell": 1}, "mean_difference": 0.25, "mean_absolute_difference_as_percent_of_the_mean_size": 5.3, "mean_absolute_difference_in_changes_between_members_as_percent_of_their_mean_size": null}, "r²SCAN-D4 against ωB97M-V": {"on_each_member's_sign": {"agree": 0, "disagree": 0, "too_close_to_tell": 2}, "on_each_pair's_order": {"agree": 0, "disagree": 0, "too_close_to_tell": 1}, "mean_difference": -0.8, "mean_absolute_difference_as_percent_of_the_mean_size": 16.8, "mean_absolute_difference_in_changes_between_members_as_percent_of_their_mean_size": null}, "LC-ωPBE-D3(BJ) against ωB97M-V": {"on_each_member's_sign": {"agree": 2, "disagree": 0}, "on_each_pair's_order": {"agree": 0, "disagree": 0, "too_close_to_tell": 1}, "mean_difference": 1.85, "mean_absolute_difference_as_percent_of_the_mean_size": 38.9, "mean_absolute_difference_in_changes_between_members_as_percent_of_their_mean_size": null}, "CCSD(T) against ωB97M-V": {"on_each_member's_sign": {"agree": 2, "disagree": 0}, "on_each_pair's_order": {"agree": 0, "disagree": 0, "too_close_to_tell": 1}, "mean_difference": 2.25, "mean_absolute_difference_as_percent_of_the_mean_size": 47.4, "mean_absolute_difference_in_changes_between_members_as_percent_of_their_mean_size": null}, "ωB97M-V in C-PCM against ωB97M-V": {"on_each_member's_sign": {"agree": 2, "disagree": 0}, "on_each_pair's_order": {"agree": 0, "disagree": 0, "too_close_to_tell": 1}, "mean_difference": 0.75, "mean_absolute_difference_as_percent_of_the_mean_size": 15.8, "mean_absolute_difference_in_changes_between_members_as_percent_of_their_mean_size": null}}}]}